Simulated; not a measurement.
{"formula": "Mo2Rh3Pt3", "space_group": "P-6m2", "property": "optical response and colour of a metal", "method": {"name": "r²SCAN", "program": "dft", "known_error": "In our tests on 21 metals, its reflectance near 633 nm missed the measured one by 4 percentage points in the median, but by 19 to 28 in copper, TiN and AuAl₂, and in an earlier test by 38 in VN."}, "notes": ["The spectrum is that of independent particles, without local fields or spin–orbit coupling. The free electrons' damping isn't calculated, but taken as 0.1 eV. The transitions between bands are smeared by 0.1 eV, and their lifetimes, which would smooth peaks and dips, are left out.", "A reflectance is a flat surface's at normal incidence, and the colour is that of its mirror reflection in daylight. They and ε are means over polarisations. The film is free-standing and has that mean ε, and the sunlight is AM1.5G. The sphere is far smaller than the wavelength, and a value for a range is a mean over photon energy.", "The lowest plasmon is taken as the first energy at which ε₁ rises through zero with an ε₂ under 2, or under 5 if that zero is sharp."], "values": {"unscreened_plasma_energy_of_free_electrons_eV": 3.63, "least_unscreened_plasma_energy_over_polarisations_eV": 3.28, "polarisation_of_plasmon_and_onset": "across c", "lowest_plasmon_eV": null, "interband_onset_eV": null, "reflectance_percent": {"450 nm": 71, "550 nm": 64, "633 nm": 64, "650 nm": 64}, "permittivity_at_633_nm": {"ε1": 6.4, "ε2": 44}, "interband_ε2": {"0.5 eV": 114, "0.75 eV": 63, "1 eV": 54, "1.25 eV": 46, "1.5 eV": 48, "2 eV": 44, "3 eV": 30, "5 eV": 8.1}, "colour_CIELAB": {"L*": 84, "a*": 1, "b*": -5, "C*": 5}, "sunlight_absorbed_by_an_opaque_piece_percent": 33, "daylight_through_a_10_nm_film_percent": 8, "width_of_hyperbolic_range_eV": 0.0, "absorption_of_a_small_sphere_in_water_um2_per_um3": {"400 to 700 nm": 6.1, "700 to 1350 nm": 2.7}, "mean_interband_ε2_from_800_to_2500_nm": 59}, "structure": {"cell": {"a": 5.512, "c": 4.448}, "sites": [["Mo", "1a", 0, 0, 0], ["Mo", "1d", "1/3", "2/3", 0.5], ["Rh", "3j", 0.4966, 0.5034, 0], ["Pt", "3k", 0.8346, 0.1654, 0.5]], "relaxed_in": "r²SCAN", "starting_structure": "a calculated one from the Open Quantum Materials Database"}, "ground_state": {"method": "r²SCAN", "program": "dft", "energy_above_hull_meV_per_atom": 61, "magnetic_order": "none"}, "notes_on_the_results": {"notes": ["The free electrons' plasma energy is 3.63 eV (3.8 across c and 3.3 along c). The plasmon is given for light polarised across c, where the crystal conducts best. That polarisation's ε₁ first rises through zero at 0.89 eV, but with an ε₂ of 63 that is too damped to count as a plasmon. That polarisation has no plasmon up to 24 eV.", "For light polarised across c, the ε₂ of the transitions between bands is already over 1 at 0.3 eV, the lowest energy that is looked at, so no onset is given.", "At 633 nm, depending on the polarisation, it reflects 62% across c and 66% along c, a contrast of 4 points.", "The absorption of a small sphere of it in water has no strong, clear peak between 0.5 and 5 eV, but rises to 51 μm² per μm³ by 5 eV. The sphere's plasmon needs ε₁ near −3.5 and a small ε₂.", "From 2.20 eV to 2.55 eV, ε₁ is negative for one polarisation and positive for another, and that is the widest of several such stretches. But to count as hyperbolic it has to be larger in size than ε₂ in both, and no such range is 0.05 eV wide. Within that stretch it comes nearest at 2.32 eV, where ε is 5.7 + 41i across c and −8.2 + 55i along c."]}, "run_times": {"this_property": ["r²SCAN single point with independent-particle optics (8 atoms, 640 k-points, 146 bands, k·p interpolation between the k-points): 2.9 min on 4 vCPUs (Intel Xeon)."]}}